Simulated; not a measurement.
{"formula": "Nd3Te4", "space_group": "I-43d", "property": "relaxed structure and ground state", "method": {"name": "r²SCAN+rVV10", "program": "our DFT code", "spin_orbit_shift_from": {"band gap": "r²SCAN+SOC in VASP", "formation energy": "r²SCAN+SOC in VASP"}, "in_general": "The crystal is relaxed with density functional theory in our DFT code, a plane-wave PAW code, using r²SCAN+rVV10, with spin. That is r²SCAN, a meta-GGA functional, with the nonlocal rVV10 term for dispersion forces. DFT starts from a learned potential's guess (PET-MAD or PET-OMat) where that lies near the starting structure, and from the starting structure too where the guess goes far. A few collinear magnetic orders are tried wherever a moment survives, and the relaxation keeps the starting symmetry unless such an order lowers it. All this is at 0 K, for perfectly ordered crystals, without zero-point energy, spin–orbit coupling or a Hubbard U.", "caveats": ["Holding 4f in the core leaves false steps in formation energy. Beyond La's own error against measurement, our sesquioxides in plain r²SCAN are bound too weakly by 0.4 eV for each Pr, 0.25 for Nd and 0.1 for Sm, and too strongly by up to 0.1 for Tb to Er and 0.2 for Tm.", "The steps are smaller in alloys. The energy above competing phases mostly cancels these steps. A frozen 4f shell overstates the lanthanides' contraction. In our r²SCAN tests against measured cells, insulators' volumes were typically 2% too large with Pr or Nd and 1 to 2% too small with Dy to Tm, against 0.5% too large with Y, La or Lu.", "Our PAW files hold the 4f electrons of Nd in the core, as those of a trivalent ion, so its 4f moments and levels are left out unless a method treats that shell by name."]}, "notes": ["Nd is calculated as trivalent, with its 4f electrons held in the core, so their moment and levels are left out. Its PAW file is pslibrary's, regenerated by Quantum ESPRESSO 7.5's atomic code with an added f projector that was set by agreement with VASP.", "Holding 4f in the core leaves false steps in formation energy. Beyond La's own error against measurement, our sesquioxides in plain r²SCAN are bound too weakly by 0.4 eV for each Pr, 0.25 for Nd and 0.1 for Sm, and too strongly by up to 0.1 for Tb to Er and 0.2 for Tm. Gd's and Lu's, with 4f in the valence, are 0.15 and 0.2 too weak on that scale. The steps are smaller in alloys. The energy above competing phases mostly cancels these steps. A frozen 4f shell overstates the lanthanides' contraction. In our r²SCAN tests against measured cells, insulators' volumes were typically 2% too large with Pr or Nd and 1 to 2% too small with Dy to Tm, against 0.5% too large with Y, La or Lu."], "values": {"volume_Å3_per_atom": 30.63, "density_g_per_cm3": 7.3, "formation_energy_eV_per_atom": -1.7, "band_gap_eV": 0.0, "formation_energy_with_spin_orbit_eV_per_atom": -1.684, "band_gap_with_spin_orbit_eV": 0.0, "magnetic_order_without_4f_moments": "none"}, "structure": {"cell": {"a": 9.501}, "sites": [["Nd", "12a", 0.375, 0, 0.25], ["Te", "16c", 0.0743, 0.0743, 0.0743]], "relaxed_in": "r²SCAN+rVV10", "starting_structure": "a measured one from the Crystallography Open Database", "before_relaxation": {"space_group": "I-43d", "cell": {"a": 9.43}, "sites": [["Nd", "12a", 0.375, 0, 0.25], ["Te", "16c", 0.083, 0.083, 0.083]]}}, "measured": ["Measured at an unlisted temperature: a = 9.430 Å (Inorganic Materials (USSR) 2, 1506, 1966; COD 1539507). The relaxed volume is 2.3% larger. In the measured cell, the relaxed fractional coordinates put every atom within 0.15 Å of its measured place."], "notes_on_the_results": {"notes": ["Relaxed Nd₃Te₄: space group I-43d, 14 atoms in the primitive cell, 30.63 Å³ per atom, 7.30 g/cm³", "Neighbours: Nd has 8 Te (4 at 3.20 and 4 at 3.38 Å). Te has 6 Nd (3 at 3.20 and 3 at 3.38 Å).", "Formation energy: −1.700 eV per atom, from double hcp Nd (space group P6_3/mmc) and trigonal Te (space group P3_121).", "Magnetism: no moments. No lower state came from starting with parallel or opposed spins. Nd's 4f moment is left out, since its 4f electrons are held in the core.", "Band gap (r²SCAN+rVV10): none, so it is a metal. The density of states at the Fermi level, averaged over about 0.1 eV, is 0.67 per eV per atom.", "In VASP's r²SCAN it is a metal with spin–orbit coupling and without it. The coupling hardly changes the density of states at the Fermi level.", "In VASP's r²SCAN the coupling raises the formation energy by 0.016 eV per atom, which would take the value in our DFT code's r²SCAN+rVV10 to −1.684."]}, "run_times": {"this_calculation": ["Our DFT code, r²SCAN+rVV10 single point, 5 runs (14 atoms): from 18 s (108 k-points, light settings) to 39 s (6×6×6 k-mesh) on 4 vCPUs (AMD EPYC), summing to 2.0 min.", "Our DFT code, r²SCAN+rVV10 single point, 7 runs (spin-polarised, light settings): from 5 s (14 atoms, 5×5×5 k-mesh) to 1.7 min (28 atoms, 64 k-points) on 16 vCPUs, summing to 3.0 min.", "Our DFT code, r²SCAN+rVV10 relaxation (14 atoms, 5×5×5 k-mesh, 5 steps): 9 s on 16 vCPUs (AMD EPYC).", "Our DFT code, r²SCAN+rVV10 single point with band energies (14 atoms, 5×5×5 k-mesh, bands at 29 k-points): 8 s on 16 vCPUs (AMD EPYC)."]}}